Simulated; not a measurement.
{"formula": "TmTaO4", "space_group": "P2/c", "property": "lattice thermal conductivity", "of": {"temperature_K": 600}, "method": {"name": "the phonons' Boltzmann equation with three-phonon, four-phonon and isotope scattering, and wave-like tunnelling between branches, on forces from r²SCAN", "program": "Our DFT code, phono3py 4.13 and FourPhonon 1.3, with our own scripts for the force constants", "known_error": "In our test of r²SCAN near 300 K on 7 crystals with such strongly damped phonons, it was typically a factor of 1.4 from the measured value, and mostly too low."}, "notes": ["The crystal is taken as perfectly ordered, and any mixing of its elements on one kind of site, as in a solid solution, would usually lower the conductivity, and greatly if their masses differ widely.", "The conductivity is a mean over directions, for the perfect lattice as it is at 0 K, whether or not that survives to this temperature.", "The force constants were fitted to the forces in 118 randomly displaced supercells, with Born charges found by perturbation theory in our DFT code with r²SCAN.", "The strongest bonds set the cubic forces' share, which says little of a loosely held atom.", "The carriers' medians are weighted by the heat that each mode carries, and that of the free path needn't be the product of the other two. These medians follow whichever modes still carry the heat, so more scattering can raise them.", "Branches are counted from the lowest at each wavevector.", "The phonons' mesh has 729 wavevectors, and a listed mode's share of the heat is that of all its equivalent wavevectors together. The modes nearest Γ also stand for the longer waves that the mesh misses, so their shares, and those of the lowest frequencies, depend on the mesh.", "Tunnelling between branches is in the conductivity, and is left out of the shares of the heat and of the medians.", "The 4f levels of Tm, which scatter phonons and hold heat in a real crystal, are left out.", "Wavevectors q are in the reciprocal axes of the conventional cell.", "Our tests of these vibrations against measurement had no crystal with a partly filled 4f shell in the core.", "The values leave out spin–orbit coupling.", "The remaining notes are on the crystal's structure and ground state.", "Tm is calculated as trivalent, with its 4f electrons held in the core, so their moment and levels are left out. Its PAW file is pslibrary's, regenerated with an added f projector that was set by agreement with VASP.", "Tm's empty 4f level may really lie below the conduction band, and narrow the gap.", "The gap in r²SCAN is usually too narrow, unless a real 4f level lies inside it.", "The ground state's values with spin–orbit coupling are our DFT code's without it, plus the changes that VASP finds in r²SCAN, since our DFT code can't add it with our PAW files that hold 4f electrons in the core."], "caution": "Some of these results are doubtful; see the notes after them.", "values": {"conductivity_W_per_m_K": 3.2, "conductivity_by_axis_W_per_m_K": {"a": 3.7, "b": 2.3, "c": 3.6}, "principal_conductivities_W_per_m_K": [2.3, 3.4, 4.1], "isotopically_pure_conductivity_W_per_m_K": 3.2, "conductivity_in_100_nm_grains_W_per_m_K": 2.7, "conductivity_by_axis_within_one_100_nm_grain_W_per_m_K": {"a": 3.0, "b": 2.0, "c": 3.1}, "frequency_below_which_heat_is_carried_in_100_nm_grains_cm-1": {"50%": 84, "90%": 477}, "percent_of_heat_by_the_lowest_three_branches_in_100_nm_grains": 58, "lattice_thermal_diffusivity_mm2_per_s": 1.0, "isochoric_heat_capacity_MJ_per_m3_K": 3.22, "heat_carriers": {"median_free_path_nm": 8.3, "median_speed_km_per_s": 2.7, "median_lifetime_ps": 3.2, "percent_of_heat_capacity_that_carries_half_the_heat": 1.5}, "frequency_below_which_heat_is_carried_cm-1": {"50%": 70, "90%": 427}, "percent_of_heat_by_frequency_cm-1": {"0 to 100": 65, "100 to 200": 15, "200 to 300": 5, "300 to 400": 4, "400 to 500": 3, "500 to 600": 2, "600 to 700": 3, "over 700": 3}, "percent_of_heat_by_branch": {"1": 16, "2": 27, "3": 22, "4": 2, "5": 2, "6": 3, "7 to 36": 28}, "modes_that_carry_the_most_heat": [{"branch": 3, "at": "q = (1/9, 0, 0)", "equivalent_wavevectors": 2, "frequency_cm-1": 44, "speed_km_per_s": 5.9, "lifetime_ps": 24, "percent_of_heat": 4.8}, {"branch": 3, "at": "q = (0, 0, 1/9)", "equivalent_wavevectors": 2, "frequency_cm-1": 42, "speed_km_per_s": 5.8, "lifetime_ps": 23, "percent_of_heat": 4.2}, {"branch": 2, "at": "q = (1/9, 0, 1/9)", "equivalent_wavevectors": 2, "frequency_cm-1": 35, "speed_km_per_s": 3.1, "lifetime_ps": 41, "percent_of_heat": 1.8}, {"branch": 2, "at": "q = (1/9, 0, −1/9)", "equivalent_wavevectors": 2, "frequency_cm-1": 31, "speed_km_per_s": 2.9, "lifetime_ps": 30, "percent_of_heat": 1.3}, {"branch": 2, "at": "q = (0, 0, 1/9)", "equivalent_wavevectors": 2, "frequency_cm-1": 19, "speed_km_per_s": 2.7, "lifetime_ps": 32, "percent_of_heat": 1.3}, {"branch": 3, "at": "q = (1/9, 0, −1/9)", "equivalent_wavevectors": 2, "frequency_cm-1": 51, "speed_km_per_s": 5.0, "lifetime_ps": 9.9, "percent_of_heat": 1.2}, {"branch": 3, "at": "q = (0, 1/9, 1/9)", "equivalent_wavevectors": 4, "frequency_cm-1": 49, "speed_km_per_s": 5.1, "lifetime_ps": 5.2, "percent_of_heat": 1.2}, {"branch": 3, "at": "q = (1/9, 1/9, 0)", "equivalent_wavevectors": 4, "frequency_cm-1": 52, "speed_km_per_s": 5.1, "lifetime_ps": 5.1, "percent_of_heat": 1.2}], "heat_capacity_weighted_anharmonic_linewidth_percent_of_frequency": 4.6, "cubic_forces_at_classical_thermal_displacements_percent_of_harmonic": 19, "four_phonon_percent_of_heat_carrying_phonons_scattering": 10, "tunnelling_percent_of_conductivity": 16}, "structure": {"cell": {"a": 5.058, "b": 5.388, "c": 5.244, "beta": 96.21}, "sites": [["Tm", "2e", 0, 0.2339, 0.25], ["Ta", "2f", 0.5, 0.6988, 0.25], ["O", "4g", 0.2485, 0.0793, 0.5942], ["O", "4g", 0.2647, 0.437, 0.9923]], "relaxed_in": "r²SCAN", "starting_structure": "a calculated one from the Materials Project"}, "ground_state": {"method": "r²SCAN", "program": "our DFT code", "energy_above_hull_meV_per_atom": 0, "magnetic_order_without_4f_moments": "none"}, "notes_on_the_results": {"notes": ["The direction of the lowest principal value lies along b.", "The conductivity would be 10% higher without four-phonon scattering, and 1% lower in the relaxation-time approximation.", "Our own correction for the longest sound waves, which phono3py's mesh samples poorly, gives 10% of the conductivity.", "The grains' walls are taken to scatter every phonon. The conductivity in grains includes 0.53 W/(m K) of tunnelling, which was calculated again with the walls' scattering added to the modes' widths. The values by axis within one grain include tunnelling.", "Tunnelling isn't calculated again for the mean values without four-phonon scattering and with one isotope of each element, but is held at 0.53 W/(m K).", "By the fitted force constants, the lowest optical mode at Γ is 103 cm⁻¹, moving the atoms mostly along b, with 51% of its kinetic energy on Tm, 36% on Ta and 13% on O; and the lowest mode of the waves that double the cell, at q = (0, 1/2, 0), is 62 cm⁻¹, with 53% of its kinetic energy on Tm and 40% on Ta. A mode can be low because its atoms are heavy, so these shares needn't show which atom is held most loosely.", "At 600 K its phonons are strongly damped. Heat then also shifts their frequencies, which is left out, and can change the value by a third or more.", "A separate calculation of its harmonic spectrum, by frozen waves, found no imaginary mode at its own wavevectors."]}, "run_times": {"this_property": ["Drawing of randomly displaced supercells: 1 s on 4 vCPUs (Intel Xeon).", "Our DFT code, r²SCAN single point, 32 runs: from 11 s (60 atoms, 2×2×2 k-mesh) to 20 s (60 atoms, 12 k-points) on 16 vCPUs, summing to 7.0 min.", "Our DFT code, r²SCAN single point, 90 runs: from 11 s (36 atoms, 2×2×2 k-mesh) to 33 s (60 atoms, 6 k-points) on 4 vCPUs (AMD EPYC), summing to 31 min.", "Our DFT code, r²SCAN DFPT permittivity and Born charges with their ground state (12 atoms, 72 k-points, 288-point k-mesh for the field's response in a reduced basis, 8×8×8 k-mesh for the sum of the electric susceptibility): 1.8 min on 16 vCPUs (AMD EPYC).", "phono3py and FourPhonon, phonon Boltzmann transport with three-phonon scattering and randomly sampled four-phonon processes, after a fit of force constants to given forces (12 atoms, 729 three-phonon q-points): 6.8 min on 16 vCPUs (Intel Xeon).", "Together these used 6.2 vCPU-hours."]}}